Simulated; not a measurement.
{"formula": "Mn6O5F7", "space_group": "Amm2", "property": "Bader charges", "method": {"name": "r²SCAN+U (U = 1.7 eV on Mn), with Bader's analysis of the density", "program": "our DFT code", "known_error": "In our tests on over 100 crystals, our DFT code's and VASP's mean charges of an element differed by 0.01 e in the median, and by about 0.3 e at most, in perchlorates, where our DFT code's match a calculation with all the electrons."}, "notes": ["Sites are numbered by element in the order of the structure's list, and are given only where an element's atoms differ by 0.05 e or more.", "A Bader charge is not an oxidation state: in a salt it's usually smaller, and in an alloy it also counts how the atoms share the space.", "Our own script averages the atoms' charges, and gives any maximum of the density on a bond between two like atoms of a non-metal or metalloid to those atoms.", "Electrons between the atoms, as in an electride, count as an atom's unless the density has a maximum there.", "The remaining notes are on the crystal's structure and ground state.", "r²SCAN+U can choose the wrong magnetic order, or give one to a crystal that really has none."], "caution": "The crystal's structure or ground state is in some doubt; see the notes after the results.", "values": {"mean_charges_e": {"Mn": 1.88, "O": -1.16, "F": -0.78}, "charges_of_unlike_sites_e": {"Mn1": 1.89, "Mn2": 1.88, "Mn3": 1.83, "Mn4": 1.92}, "mean_basin_volumes_Å3": {"Mn": 8.3, "O": 13.4, "F": 12.7}}, "structure": {"cell": {"a": 9.193, "b": 7.145, "c": 6.257}, "sites": [["Mn", "2a", 0, 0, 0], ["Mn", "2b", 0.5, 0, 0.471], ["Mn", "4c", 0.1762, 0, 0.4695], ["Mn", "4c", 0.3351, 0, 0.9705], ["O", "2a", 0, 0, 0.2923], ["O", "4c", 0.3355, 0, 0.6689], ["O", "4c", 0.3367, 0, 0.2715], ["F", "2a", 0, 0, 0.6831], ["F", "4e", 0.5, 0.1879, 0.97], ["F", "8f", 0.1644, 0.1894, 0.9776]], "relaxed_in": "r²SCAN+U (U = 1.7 eV on Mn)", "starting_structure": "a calculated one from the Materials Project"}, "ground_state": {"method": "r²SCAN+U", "program": "our DFT code", "energy_above_hull_meV_per_atom": 38, "magnetic_order": "antiferromagnetic", "kind_of_order_is_decided_in_this_method": false}, "notes_on_the_results": {"notes": ["The remaining notes are on the crystal's structure and ground state.", "The magnetic order is undecided, since the lowest states are too close to rank with confidence.", "The crystal comes out as a metal with its U, which suits insulators: a U favours moments, and an order of charges or orbitals that would open a gap can be missed."]}, "run_times": {"this_property": ["Our DFT code, r²SCAN+U single point with Bader charges (36 atoms, 240 k-points, spin-polarised): 2.1 min on 16 vCPUs (AMD EPYC)."]}}